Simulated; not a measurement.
{"formula": "NaBr·2H2O", "space_group": "P2_1/c", "property": "effective masses", "method": {"name": "r²SCAN+rVV10 without spin–orbit coupling or phonons, as the bare bands' conductivity masses, averaged over each edge's carriers at 300 K", "program": "The DFT code and BoltzTraP2 26.3.1", "known_error": "We have no test on bands as narrow as its holes', whose masses depend strongly on the functional, and whose real carriers often hop as small polarons, while in our tests the electrons' masses of 12 semiconductors were 8% off HSE06's."}, "notes": ["The layers lie in the bc plane.", "A carrier's mass is the harmonic mean over directions.", "The distance to the next band is the least at one k-point, among the states within 0.1 eV of the edge.", "The remaining notes are on the crystal's structure and ground state.", "The gap in r²SCAN+rVV10 is typically 20 to 30% too narrow, by our tests."], "structure": {"cell": {"a": 6.553, "b": 10.271, "c": 6.637, "beta": 115.31}, "sites": [["Na", "4e", 0.0099, 0.1674, 0.4533], ["O", "4e", 0.2073, 0.6851, 0.8303], ["O", "4e", 0.2211, 0.0115, 0.7234], ["H", "4e", 0.2183, 0.5969, 0.7807], ["H", "4e", 0.2434, 0.0405, 0.8714], ["H", "4e", 0.3609, 0.7036, 0.9373], ["H", "4e", 0.3707, 0.5135, 0.2392], ["Br", "4e", 0.2948, 0.1195, 0.2182]], "relaxed_in": "r²SCAN+rVV10", "starting_structure": "a calculated one from the Materials Project"}, "values": {"electron_mass_mₑ": 0.43, "electron_masses_by_direction_mₑ": {"along b": 0.42, "at 12° from the normal to the ab plane": 0.43, "at 12° from a": 0.45}, "electron_mass_within_layers_mₑ": 0.43, "electron_density_of_states_mass_mₑ": 0.43, "effective_density_of_conduction_states_at_300_K_per_cm3": 7e+18, "conduction_bottom_at": "Γ", "distance_to_the_next_conduction_band_eV": 1.59, "hole_mass_mₑ": 17, "hole_masses_by_direction_mₑ": {"at 12° from [101]": 11, "along b": 15, "at 12° from [10−1]": 42}, "hole_mass_within_layers_mₑ": 16, "hole_density_of_states_mass_mₑ": 19, "effective_density_of_valence_states_at_300_K_per_cm3": 2.1e+21, "valence_top_at": "Γ", "distance_to_the_next_valence_band_eV": 0.0}, "ground_state": {"method": "r²SCAN+rVV10", "program": "dft", "energy_above_hull_meV_per_atom": 0, "magnetic_order": "none"}, "run_times": {"this_property": ["r²SCAN+rVV10 single point with band energies, 6 runs (32 atoms, 24 k-points): from 8 s (bands at 35 k-points) to 35 s (bands at 320 k-points) on 16 vCPUs (AMD EPYC), summing to 1.9 min.", "BoltzTraP2, band interpolation and Boltzmann transport (32 atoms, 10 bands, 595 irreducible k-points): 28 s on 4 vCPUs (AMD EPYC).", "Together these used 32 vCPU-minutes."]}}